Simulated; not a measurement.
{"material": "amorphous HfAl₂O₅", "defect": "Nb in place of Hf", "method": "These results are calculated by density functional theory, in the hybrid HSE06 unless a key names another functional. The film is modelled by 6 periodic cells, with no surface, which were chosen from 8 for a low energy and a wide gap. First the learned potential PET-MAD-S 1.6 quenched them from the melt at about 70 K/ps, with springs to keep hot anions from pairing. r²SCAN then aged each by keeping whichever of over 100 local disturbances lowered it, and r²SCAN+rVV10 relaxed it to zero stress. Plain r²SCAN then relaxed its atoms once more. Each site is a random Hf atom of a cell. The film only relaxes about the defect, and isn't melted or annealed with it, so an impurity that was there during growth may be bonded otherwise. Our plane-wave PAW DFT code relaxed each charge at fixed volume and spin, first in r²SCAN (500 eV) from distorted starts and from the neighbouring charges' structures, and then in HSE06 (450 eV) from the best of those, at the k-point (¼, ¼, ¼), with Γ too for the band edges. Spin–orbit coupling and zero-point motion are left out. Charged cells have Kumagai and Oba's correction, and vertical levels that of Gake et al., both in our own code, with the film's dielectric constants from perturbation theory in r²SCAN, at Γ in one to three of its cells.", "known_error": "In our tests, mostly on vacancies, H and main-group guests in oxides and nitrides, a site's thermodynamic level in HSE06 moved by 0.05 eV in VASP at the same structures (root mean square), by 0.2 in a cell four times as large, and by 0.2 with 60% more starts, which moved a mean of six sites by 0.1. Most hardly moved, and a few by 1 eV or more. Those starts moved HSE06's vertical levels by 0.4 eV, and formation energies in both HSE06 and r²SCAN by 0.2, apart from two sites in Si₃N₄. Where we compared them, HSE06's gaps of such cells lay from about 1.5 eV under measured ones (SiO₂ and AlN) to about 1 over (Nb₂O₅), so whether a level near an edge is in a real film's gap isn't settled.", "check_against_measurements": "In HSE06, eleven vertical levels in amorphous oxides were 0.9 eV from measured absorption, photoemission and detrapping energies (root mean square), which misses our bar of 0.6, though an absorption also has the attraction that these leave out. The error in a change was 1.2 eV, against 2.1 for predicting none. HSE06's thermodynamic levels in two silicate glasses failed against redox potentials in melts: under 80% of pairs were in order, and changes were worse than predicting none. A melt compensates each charge and these cells don't, and the errors follow the defect's charge, by about 1 eV for each unit.", "definitions": "A level is the Fermi level at which two relaxed charges are equal in energy, whatever barrier lies between them. A vertical level keeps the atoms of its first charge, and has no attraction between electron and hole. Each method's edges are its own highest filled and lowest empty levels of the same cell with nothing added. They can be tail states, and they and the film's own traps can lie on the miscoordinated atoms that a fast quench leaves. U is the level at which a charge gains an electron less that at which it loses one. It is given only at sites where every carrier is on or beside the defect, and the spin on the Nb changes in both steps with no bond between anions made or broken, so its mean needn't be the difference of the mean levels. A carrier counts as spread if under about half of it lies in a sphere of 15 atoms' volume. So small a cell can't hold a shallow, hydrogen-like state. A state with no unpaired electron is spin-restricted. Each method has its own state of each charge, which is the lowest that it found, except that one with a spread carrier has to be 0.7 eV lower to count, and one with a carrier trapped elsewhere 0.5 eV. Charges that weren't tried can be lower, as the film itself can trap further carriers. A bond is any contact within 0.45 Å of the covalent radii's sum that no third atom bridges at over 80°. Formation energies have the Fermi level at the method's own valence edge, and exchange atoms with bcc Nb and hcp Hf. They leave out what the glass itself gained, where undoing the defect shows a gain. If the Nb held all the change, its formal valence would be the charge plus 4. An atom's spin or share is that in its Voronoi cell.", "charges_tried": ["+1", "0", "−1"], "site": "4 of 6", "place_angstrom": [1.56, 6.05, 10.22], "bonds_of_the_Hf_that_was_there_in_r2scan": "O at 1.91, O at 1.95, O at 2.03, O at 2.18, O at 2.29 Å", "the_host_cells_atoms_by_number_of_bonds_in_r2scan": {"Al": {"4": 11, "5": 14, "6": 3}, "Hf": {"5": 1, "6": 5, "7": 7, "8": 1}, "O": {"3": 56, "4": 14}}, "structure_before_relaxing_made_from_the_r2scan_host": {"lattice_angstrom": [[10.934, -0.14, -0.253], [-0.141, 10.723, 0.307], [-0.256, 0.307, 10.741]], "positions_angstrom": {"Al1": [0.9, 2.64, 5.91], "Al2": [6.84, 1.38, 4.79], "Al3": [3.0, 7.56, 7.32], "Al4": [10.13, 5.94, 3.9], "Al5": [8.46, 6.09, 8.1], "Al6": [3.9, 10.09, 0.85], "Al7": [1.89, 6.0, 2.63], "Al8": [7.35, 5.9, 5.12], "Al9": [3.39, 3.3, 1.44], "Al10": [8.33, 7.01, 1.86], "Al11": [2.04, 9.38, 3.43], "Al12": [5.08, 3.22, 9.23], "Al13": [4.95, 5.26, 10.71], "Al14": [5.94, 6.22, 2.27], "Al15": [8.97, 0.22, 1.01], "Al16": [9.82, 8.04, 5.86], "Al17": [10.55, 1.04, 7.69], "Al18": [1.89, 9.73, 9.58], "Al19": [10.2, 8.96, 8.16], "Al20": [4.28, 7.53, 0.59], "Al21": [4.8, 0.83, 2.6], "Al22": [3.01, 4.69, 5.43], "Al23": [5.06, 3.91, 3.64], "Al24": [5.84, 6.25, 7.98], "Al25": [6.7, 0.94, -0.03], "Al26": [0.56, 5.75, 6.93], "Al27": [4.24, 2.04, 6.36], "Al28": [8.37, 3.32, 3.87], "Hf29": [4.0, 7.22, 4.4], "Hf30": [5.2, 9.39, 6.72], "Hf31": [0.33, 3.38, 2.32], "Hf32": [2.12, 2.41, 9.11], "Hf33": [7.44, 0.82, 7.65], "Hf34": [10.25, 0.5, 3.95], "Hf35": [8.27, 3.82, 0.59], "Hf36": [10.69, 8.16, 0.79], "Hf37": [6.69, 8.68, 10.14], "Hf38": [0.94, 0.61, 0.81], "Hf39": [10.09, 3.58, 8.93], "Hf40": [7.44, 9.19, 4.22], "Hf41": [1.86, 10.45, 6.56], "O42": [3.47, 10.21, 2.67], "O43": [1.66, 6.58, 8.1], "O44": [9.22, 10.41, 8.23], "O45": [0.13, 1.85, 9.86], "O46": [1.21, 11.11, 8.51], "O47": [4.93, 4.64, 1.82], "O48": [6.63, 3.05, 3.89], "O49": [6.11, 0.31, 3.58], "O50": [8.25, 7.4, 5.01], "O51": [1.39, 4.44, 6.02], "O52": [7.1, 5.65, 6.84], "O53": [1.16, 10.37, 4.58], "O54": [1.91, 2.19, 1.54], "O55": [6.97, 10.4, 6.09], "O56": [7.01, 7.81, 2.64], "O57": [2.44, 1.8, 5.98], "O58": [3.19, 5.27, 3.77], "O59": [5.22, 0.73, 0.87], "O60": [6.11, 3.84, 10.69], "O61": [9.22, 3.45, 2.39], "O62": [10.06, 10.07, 0.39], "O63": [6.19, 1.78, 9.06], "O64": [8.75, 7.68, 0.3], "O65": [9.27, 7.61, 7.56], "O66": [0.29, 8.8, 9.83], "O67": [1.02, 6.71, 1.07], "O68": [3.43, 6.35, 10.47], "O69": [-0.01, 1.0, 6.14], "O70": [8.74, 4.92, 4.53], "O71": [2.76, 9.15, 8.17], "O72": [6.19, 1.91, 6.39], "O73": [0.29, 9.06, 6.97], "O74": [4.41, 7.23, 2.35], "O75": [7.53, 10.19, 0.2], "O76": [0.53, 2.8, 7.7], "O77": [6.3, 9.81, 8.47], "O78": [2.5, 0.6, 10.35], "O79": [4.18, 0.24, 6.24], "O80": [8.42, 4.79, 9.39], "O81": [3.49, 6.19, 6.14], "O82": [5.21, 9.02, 0.2], "O83": [3.61, 3.36, 10.44], "O84": [7.11, 7.07, 8.9], "O85": [5.04, 4.98, 8.83], "O86": [10.49, 1.15, 1.88], "O87": [10.36, 3.62, 0.23], "O88": [-0.1, 6.77, 5.61], "O89": [3.15, 8.67, 5.77], "O90": [0.32, 2.59, 4.22], "O91": [8.98, 2.14, 7.96], "O92": [8.61, 1.71, 4.59], "O93": [10.08, 5.15, 7.61], "O94": [7.62, 5.42, 1.79], "O95": [0.99, 9.52, 2.05], "O96": [8.11, 1.76, 0.65], "O97": [5.64, 8.34, 5.02], "O98": [4.2, 2.47, 2.83], "O99": [4.32, 3.54, 5.32], "O100": [2.15, 4.62, 1.44], "O101": [9.31, 9.54, 5.07], "O102": [4.77, 7.62, 7.74], "O103": [9.88, 7.18, 2.62], "O104": [5.92, 6.62, 0.36], "O105": [5.86, 5.68, 4.08], "O106": [2.15, 7.62, 3.52], "O107": [1.23, 4.25, 9.55], "O108": [3.85, 2.57, 8.04], "O109": [8.52, 10.3, 2.91], "O110": [0.46, 5.19, 3.32], "O111": [2.63, 8.92, 11.02], "Nb112": [1.56, 6.05, 10.22]}}, "gap_in_hse06_ev": 5.54, "gap_in_r2scan_ev": 4.41, "levels": [{"charges": "+1/0", "above_valence_edge_in_hse06_ev": 3.24, "below_conduction_edge_in_hse06_ev": 2.3, "above_valence_edge_in_r2scan_ev": 2.47}, {"charges": "0/−1", "above_valence_edge_in_hse06_ev": 4.33, "below_conduction_edge_in_hse06_ev": 1.21, "above_valence_edge_in_r2scan_ev": 3.54}], "vertical_levels": [{"from_charge": "+1", "to_charge": "0", "above_valence_edge_in_hse06_ev": 4.79, "below_conduction_edge_in_hse06_ev": 0.74}, {"from_charge": "0", "to_charge": "+1", "above_valence_edge_in_hse06_ev": 1.74, "below_conduction_edge_in_hse06_ev": 3.8}, {"from_charge": "0", "to_charge": "−1", "above_valence_edge_in_hse06_ev": 5.39, "below_conduction_edge_in_hse06_ev": 0.14}, {"from_charge": "−1", "to_charge": "0", "above_valence_edge_in_hse06_ev": 3.21, "below_conduction_edge_in_hse06_ev": 2.33}], "u_by_charge_in_hse06_ev": {"0": 1.09}, "states_in_hse06": [{"charge": "+1", "unpaired_electrons": 0, "lowest_of_the_charges_tried_at_fermi_levels": "below 3.24 eV", "formation_energy_in_r2scan_ev": 0.59, "correction_included_in_hse06_ev": 0.04, "bonds_of_the_added_Nb": "O at 1.80, O at 1.82, O at 1.86, O at 2.07, O at 2.23 Å", "other_minima": [{"uncorrected_energy_over_this_in_hse06_ev": 0.17, "unpaired_electrons": 0}], "unpaired_electrons_tried_in_either_method": [0], "starts": {"HSE06": 2, "r²SCAN": 8}, "largest_force_ev_per_angstrom": 0.032, "relaxed_positions_of_atoms_that_moved_over_0.15_angstrom": {"Al7": [2.02, 5.86, 2.86], "O58": [3.29, 5.17, 3.86], "O66": [0.25, 9.1, 9.81], "O67": [0.52, 6.49, 0.2], "O87": [10.29, 3.46, 0.22], "O100": [2.15, 4.79, 1.42], "Nb112": [1.61, 5.94, 10.12]}}, {"charge": "0", "unpaired_electrons": 1, "carriers": "on or beside the defect", "lowest_of_the_charges_tried_at_fermi_levels": "above 3.24 eV and below 4.33 eV", "formation_energy_in_r2scan_ev": 3.06, "bonds_of_the_added_Nb": "O at 1.86, O at 1.89, O at 2.00, O at 2.17, O at 2.25 Å", "atoms_with_most_spin": [{"atom": "Nb112", "spin": 0.81}], "unpaired_electrons_tried_in_either_method": [1], "starts": {"HSE06": 1, "r²SCAN": 9}, "largest_force_ev_per_angstrom": 0.02, "relaxed_positions_of_atoms_that_moved_over_0.15_angstrom": {"Nb112": [1.61, 5.9, 10.28]}}, {"charge": "−1", "unpaired_electrons": 2, "carriers": "on or beside the defect", "lowest_of_the_charges_tried_at_fermi_levels": "above 4.33 eV", "formation_energy_in_r2scan_ev": 6.6, "correction_included_in_hse06_ev": 0.26, "bonds_of_the_added_Nb": "O at 1.97, O at 1.98, O at 2.04, O at 2.24, O at 2.36 Å", "atoms_with_most_spin": [{"atom": "Nb112", "spin": 1.55}], "other_minima": [{"uncorrected_energy_over_this_in_hse06_ev": 0.49, "unpaired_electrons": 0}], "unpaired_electrons_tried_in_either_method": [0, 2], "starts": {"HSE06": 2, "r²SCAN": 12}, "largest_force_ev_per_angstrom": 0.032, "relaxed_positions_of_atoms_that_moved_over_0.15_angstrom": {"Nb112": [1.54, 5.94, 10.34]}}]}